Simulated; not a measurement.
{"formula": "La4PdSe2S", "space_group": "P2/m", "property": "orbital make-up of the electronic states", "method": {"name": "r²SCAN+rVV10, with Löwdin's projections of the states", "program": "our DFT code", "known_error": "In our tests on 61 crystals, our DFT code and VASP agreed within 0.05 eV on a centre and 1 point on a share nine times in ten, but another choice of orbitals often changes a share by 10 to 60% of itself, and typically moves a centre by 0.1 eV, or by 0.3 for an early metal's d and 0.7 for a metal's p."}, "notes": ["Our DFT code projects the states on free atoms' orbitals, made orthogonal by Löwdin's method, and our own script averages over energy, so counts and shares are approximate.", "A shell's centre is the mean energy of the middle 80% of its filled states, over all its element's atoms, and its marks are the means around their 10% and 90% points. Its count includes its share of the bonds, so a formally empty shell has one too.", "Energies are from the Fermi level, and states are counted down to −12 eV, or −17 for La 5d, Se 4p and S 3p. A shell may have gaps between its marks, so its centre is a mean and needn't be a level. Weight in a distant band can pull a mark far out, and the centre too.", "Densities of states are of both spins, and are converged to about 5%, except beside narrow peaks and in dips. Those at the Fermi level are averaged over about 0.1 eV, so beside a steep edge they take in its tail.", "The rest of the states lies in shells that aren't named, such as most elements' outer s, or in no orbital, as between the atoms. Most metals' empty p shells aren't projected on, so their neighbours' counts and shares take in part of that weight.", "The d shell of La is wide enough to take in part of the neighbours' states, so its weight in the filled states and at the Fermi level can be too high.", "The f shell of La is empty in the free atom, so its count is mixed in from other states, and its weight in the filled states and at the Fermi level depends much on the projection.", "These states are calculated without spin–orbit coupling, which would split Se 4p."], "structure": {"cell": {"a": 7.433, "b": 4.192, "c": 7.486, "beta": 109.7}, "sites": [["La", "2m", 0.2611, 0, 0.7563], ["La", "2n", 0.2437, 0.5, 0.2369], ["Pd", "1a", 0, 0, 0], ["Se", "1f", 0, 0.5, 0.5], ["Se", "1g", 0.5, 0, 0.5], ["S", "1e", 0.5, 0.5, 0]], "relaxed_in": "r²SCAN+rVV10", "starting_structure": "a calculated one from the Alexandria database"}, "values": {"filled_shells": {"La 5d": {"electrons_per_atom": 2.1, "centre_eV": -2.75, "lower_mark_eV": null, "upper_mark_eV": -0.2}, "La 4f": {"electrons_per_atom": 0.2, "centre_eV": -2.65, "lower_mark_eV": -4.5, "upper_mark_eV": -0.2}, "Pd 4d": {"electrons_per_atom": 9.2, "centre_eV": -3.52, "lower_mark_eV": -4.1, "upper_mark_eV": -3.3}, "Se 4p": {"electrons_per_atom": 4.4, "centre_eV": -4.2, "lower_mark_eV": -5.0, "upper_mark_eV": -3.3}, "S 3p": {"electrons_per_atom": 4.5, "centre_eV": -4.45, "lower_mark_eV": -5.1, "upper_mark_eV": -3.6}}, "states_at_the_fermi_level_per_eV_per_atom": 0.58, "mean_states_per_eV_per_atom_in_ranges_from_the_fermi_level": {"−1.5 to 0 eV": 0.33, "−0.3 to 0 eV": 0.59, "0 to 0.3 eV": 0.73, "0 to 1.5 eV": 0.88}, "shares_at_the_fermi_level_percent": {"La 5d": 74, "La 4f": 9, "Se 4p": 3, "Pd 4d": 2, "S 3p": 1, "the rest": 12}, "states_at_the_fermi_level_per_eV_per_atom_of_its_element": {"La 5d": 0.86, "La 4f": 0.1, "Pd 4d": 0.077, "Se 4p": 0.067, "S 3p": 0.041}}, "ground_state": {"method": "r²SCAN+rVV10", "program": "our DFT code", "energy_above_hull_meV_per_atom": 53, "magnetic_order": "none"}, "notes_on_the_results": {"notes": ["Part of La 5d lies far down, among the s bands, which pull its lower mark down to −7.5 eV, so that isn't given as a value.", "Within 1.5 eV of the Fermi level the density of states, per eV and atom and averaged over about 0.1 eV, is highest (1.98) at the upper end of that range. Unaveraged, it is under 0.002, as in a gap or a very light band, from about −1.68 to −0.93 eV."]}, "run_times": {"this_property": ["Our DFT code, r²SCAN+rVV10 single point with density of states (8 atoms, 225 k-points, 1,600-point k-mesh for the density of states): 45 s on 16 vCPUs (AMD EPYC)."]}}